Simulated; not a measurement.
{"formula": "CaHf2F11", "space_group": "Ibam", "property": "orbital make-up of the electronic states", "method": {"name": "r²SCAN, with Löwdin's projections of the states", "program": "our DFT code", "known_error": "In our tests on 61 crystals, our DFT code and VASP agreed within 0.05 eV on a centre and 1 point on a share nine times in ten, but another choice of orbitals often changes a share by 10 to 60% of itself, and typically moves a centre by 0.1 eV, or by 0.3 for an early metal's d and 0.7 for a metal's p."}, "notes": ["Our DFT code projects the states on free atoms' orbitals, made orthogonal by Löwdin's method, and our own script averages over energy, so counts and shares are approximate.", "A shell's centre is the mean energy of the middle 80% of its filled states, over all its element's atoms, and its marks are the means around their 10% and 90% points. Its count includes its share of the bonds, so a formally empty shell has one too.", "What a shell has below the lowest energy that is counted, as in the 2s bands of N, O and F, is left out, so its count can be short.", "Energies are from the Fermi level, and states are counted down to −12 eV. A shell may have gaps between its marks, so its centre is a mean and needn't be a level. Weight in a distant band can pull a mark far out, and the centre too.", "Densities of states are of both spins, and are converged to about 5%, except beside narrow peaks and in dips. Those at the Fermi level are averaged over about 0.1 eV, so beside a steep edge they take in its tail.", "Most metals' empty p shells aren't projected on, so their neighbours' counts and shares take in part of that weight.", "The empty d shell of Ca is projected on for the shares, and not for the counts.", "The d shell of Ca is wide enough to take in part of the neighbours' states, so its weight at the Fermi level can be too high.", "These states are calculated without spin–orbit coupling, which would split Hf 5d.", "The remaining notes are on the crystal's structure and ground state.", "r²SCAN can give a metal moments that are too large, or that the real one lacks, and can choose the wrong order."], "caution": "The crystal's structure or ground state is in some doubt; see the notes after the results.", "values": {"filled_shells": {"Hf 5d": {"electrons_per_atom": 1.4, "centre_eV": -2.8, "lower_mark_eV": -3.9, "upper_mark_eV": -1.5}, "F 2p": {"electrons_per_atom": 5.5, "centre_eV": -1.54, "lower_mark_eV": -3.3, "upper_mark_eV": -0.4}}, "states_at_the_fermi_level_per_eV_per_atom": 0.73, "mean_states_per_eV_per_atom_in_ranges_from_the_fermi_level": {"−1.5 to 0 eV": 1.55, "−0.3 to 0 eV": 1.01, "0 to 0.3 eV": 0.23, "0 to 1.5 eV": 0.047}, "shares_at_the_fermi_level_percent": {"F 2p": 99}, "states_at_the_fermi_level_per_eV_per_atom_of_its_element": {"Ca 3d": 0.013, "Hf 5d": 0.012, "F 2p": 0.92}}, "structure": {"cell": {"a": 7.759, "b": 10.049, "c": 10.703}, "sites": [["Ca", "4a", 0, 0, 0.25], ["Hf", "8j", 0.1357, 0.3197, 0], ["F", "4d", 0.5, 0, 0], ["F", "8j", 0.1285, 0.7174, 0], ["F", "16k", 0.1027, 0.1832, 0.1365], ["F", "16k", 0.2361, 0.0785, 0.368]], "relaxed_in": "r²SCAN", "starting_structure": "a calculated one from the Alexandria database"}, "ground_state": {"method": "r²SCAN", "program": "our DFT code", "energy_above_hull_meV_per_atom": 93, "magnetic_order": "ferromagnetic", "kind_of_order_is_decided_in_this_method": false}, "notes_on_the_results": {"notes": ["Within 1.5 eV of the Fermi level the density of states, per eV and atom and averaged over about 0.1 eV, is highest (2.42) at −0.60 eV. It stays above half of that from −0.97 to −0.23 eV. Within 1.5 eV of the Fermi level it is lowest (0.000) at the upper end of that range.", "The remaining notes are on the crystal's structure and ground state.", "The magnetic order is undecided, since a rougher run with opposed spins, which are slight within the atomic spheres, ended near or below parallel spins and wasn't followed up.", "The ground state's Fermi level lies about 0.1 eV below a gap of about 7.4 eV, with 2 holes between them for every 28 atoms. The crystal's carriers and moments are those of holes in its anions' p bands. A functional without exact exchange spreads such holes too far, and so can a hybrid on the same symmetric structure. A real crystal would probably trap them, on single anions or in bonds between two, and not be a magnetic metal."]}, "run_times": {"this_property": ["Our DFT code, r²SCAN single point with density of states, 2 runs (28 atoms, 6×6×6 k-mesh, 11×11×11 k-mesh for the density of states, spin-polarised): 3.1 to 3.7 min each on 16 vCPUs (AMD EPYC).", "Of these, the runs added for the analysis of the shells (methods run: r²SCAN) used 59 vCPU-minutes.", "Of these, the runs added for the analysis of the Fermi level (methods run: r²SCAN) used 50 vCPU-minutes.", "A calculation may also rest on runs that weren't added for it."]}}